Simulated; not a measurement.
{"formula": "Pd2MnIn", "space_group": "P4/mmm", "property": "relaxed structure and formation energy", "method": {"name": "r²SCAN", "program": "dft", "known_error": "On magnetic metals in our tests, it missed measured formation enthalpies by 0.08 eV per atom and volumes by 2% on average. Its competing phases and elements may have used any of our builds. Put on one zero, their energies agreed within 0.13 meV per atom in nine of ten, but about one magnetic run in fifty ended in another state."}, "notes": ["The hull is built from a list of measured and predicted phases of these elements, in the same method. Most of those were relaxed by a learned potential and then loosely by DFT, which in a few left the potential's cell as it was.", "In our tests the cohesive energies of 22 transition metals missed by 0.4 eV per atom on average, and a compound carries its elements' errors in proportion.", "The states at the Fermi level are averaged over about 0.1 eV.", "r²SCAN can give a metal moments that are too large, or that the real one lacks, and can choose the wrong order."], "values": {"formation_energy_eV_per_atom": -0.537, "energy_above_hull_meV_per_atom": 25, "cohesive_energy_eV_per_atom": 3.99, "band_gap_eV": 0.0, "states_at_fermi_level_per_eV_per_atom": 0.37, "unenhanced_sommerfeld_coefficient_mJ_per_K2_per_mol_of_atoms": 0.88, "density_g_per_cm3": 9.76, "volume_Å3_per_atom": 16.28, "magnetic_order": "antiferromagnetic", "kind_of_order_is_decided_in_this_method": true, "net_moment_μB_per_formula_unit": 0.0, "dimensions_of_bonding": 3, "is_polar": false, "nearest_neighbours_Å": {"Pd–In": 2.77, "Pd–Mn": 2.77}, "neighbours": {"Pd": "4 Mn at 2.77 Å, 4 In at 2.77 Å and 6 Pd (2 at 3.17 and 4 at 3.20 Å)", "Mn": "8 Pd at 2.77 Å, 2 Mn at 3.17 Å and 4 In at 3.20 Å", "In": "8 Pd at 2.77 Å, 2 In at 3.17 Å and 4 Mn at 3.20 Å"}, "lowest_mixture_of_other_formulas": [{"formula": "MnPd", "space_group": "P4/mmm", "share_of_atoms": 0.5, "formation_energy_eV_per_atom": -0.544, "structure_is_from": "the Materials Project"}, {"formula": "Pd13In9", "space_group": "P-3m1", "share_of_atoms": 0.262, "formation_energy_eV_per_atom": -0.588, "structure_is_by_analogy": true}, {"formula": "Pd2In3", "space_group": "P-3m1", "share_of_atoms": 0.238, "formation_energy_eV_per_atom": -0.556, "structure_is_from": "the Materials Project"}], "energy_above_that_mixture_meV_per_atom": 21}, "structure": {"cell": {"a": 4.531, "c": 3.172}, "sites": [["Pd", "2e", 0, 0.5, 0.5], ["Mn", "1a", 0, 0, 0], ["In", "1c", 0.5, 0.5, 0]], "relaxed_in": "r²SCAN", "before_relaxation": {"source": "a calculated one from the Open Quantum Materials Database", "space_group": "P4/mmm", "cell": {"a": 4.45, "c": 3.361}, "sites": [["Pd", "2e", 0, 0.5, 0.5], ["Mn", "1a", 0, 0, 0], ["In", "1c", 0.5, 0.5, 0]]}}, "notes_on_the_results": {"notes": ["DFT reaches this structure both by itself and after a learned potential has taken the relaxation's first steps. No distortion of lower symmetry was looked for, except any that an order of spins or orbitals brings, so the crystal may be unstable against one.", "The formation energy is relative to fcc Pd (ferromagnetic in r²SCAN, unlike the real metal; the moments lower that metal by about 10 meV per Pd atom), antiferromagnetic δ-Mn (lower in r²SCAN than its usual form) and tetragonal In.", "The crystal lies 25 meV per atom above another structure of this formula, one from the Materials Project in space group Fm-3m. That structure has a formation energy of −0.563 eV per atom and 16.3 Å³ per atom, and is listed with 4 atoms in its primitive cell. On its own mesh of k-points, that structure's gap is zero in r²SCAN. The Materials Project or the COD lists a sample in that space group."]}, "run_times": {"relaxation_and_ground_state": ["The learned potential PET-OMat, first guess at the structure, which DFT may not use (4 atoms): 10 s on 4 vCPUs (AMD EPYC).", "r²SCAN single point, 22 runs (spin-polarised): from 5 s (4 atoms, 175 k-points) to 40 s (8 atoms, 640 k-points) on 4 vCPUs (Intel Xeon), summing to 4.7 min.", "r²SCAN single point, 4 runs (16 atoms, spin-polarised, light settings): from 12 s (200 k-points) to 40 s (196 k-points) on 16 vCPUs (Intel Xeon), summing to 91 s.", "r²SCAN relaxation, 3 runs (4 atoms, spin-polarised): from 16 s (588 k-points, 2 steps) to 39 s (588 k-points, 8 steps) on 4 vCPUs (Intel Xeon), summing to 73 s.", "r²SCAN relaxation, 2 runs (spin-polarised): 25 s (8 atoms, 640 k-points, 8 steps) and 31 s (4 atoms, 3,146 k-points, 6 steps) on 16 vCPUs (Intel Xeon).", "r²SCAN single point with band energies (8 atoms, 640 k-points, bands at 165 k-points, spin-polarised): 21 s on 16 vCPUs (Intel Xeon).", "Together these used 69 vCPU-minutes."]}}